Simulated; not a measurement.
{"formula": "CuCr4GeS8", "space_group": "F-43m", "property": "electric field gradients and quadrupole couplings", "method": {"name": "r²SCAN", "program": "dft", "known_error": "In our tests on 74 crystals, none a known magnet or with a U, 83 quadrupole couplings lay typically 10% from the measured ones, but small ones can be far off, and in four salts with nearly degenerate d orbitals Fe's Mössbauer splittings were mostly 1.6 to 3 times too large."}, "notes": ["The gradients are for atoms at rest. Vzz is the tensor's principal value of largest size. A coupling is the size of eQVzz/h, for the isotope's tabulated quadrupole moment Q (Stone, IAEA, INDC(NDS)-0833, 2021). A site's number counts its element's sites in the structure's order.", "The gradients are those of the magnetic state, whose order, uneven filling of the orbitals or slight distortion can give a site a gradient or an asymmetry that the structure's symmetry forbids. Where it makes a site's atoms differ, the largest is given. An NQR line leaves out the hyperfine field of that order, which would split it.", "The remaining notes are on the crystal's structure and ground state.", "Without a U, r²SCAN can turn an insulating sulfide or selenide with moments into a metal, as r²SCAN did GaV₄S₈ in our tests, though most such metals had no gap in HSE06 either.", "r²SCAN can give a metal moments that are too large, or that the real one lacks, and can choose the wrong order."], "caution": "Some of these results are doubtful; see the notes after them.", "values": {"sites": {"Cu": {"Vzz_1e21_V_per_m2": 0.0}, "Cr": {"Vzz_1e21_V_per_m2": -1.36, "asymmetry": 0.0, "isotope": "53Cr", "quadrupole_coupling_size_MHz": 4.93, "highest_NQR_line_MHz": 2.46}, "Ge": {"Vzz_1e21_V_per_m2": 0.0}, "S1": {"Vzz_1e21_V_per_m2": 10.5, "asymmetry": 0.0, "Vzz_axis": "along ⟨111⟩ (towards a neighbouring Ge)", "isotope": "33S", "quadrupole_coupling_size_MHz": 17.6, "highest_NQR_line_MHz": 8.78}, "S2": {"Vzz_1e21_V_per_m2": 1.13, "asymmetry": 0.0, "Vzz_axis": "along ⟨111⟩ (towards a neighbouring Cu)", "isotope": "33S", "quadrupole_coupling_size_MHz": 1.9, "highest_NQR_line_MHz": 0.95}}}, "structure": {"cell": {"a": 9.994}, "sites": [["Cu", "4a", 0, 0, 0], ["Cr", "16e", 0.6287, 0.6287, 0.6287], ["Ge", "4c", 0.25, 0.25, 0.25], ["S", "16e", 0.387, 0.387, 0.387], ["S", "16e", 0.8669, 0.8669, 0.8669]], "relaxed_in": "r²SCAN", "starting_structure": "a guess, made by putting other elements into another crystal's structure, and relaxing or resizing it with learned potentials"}, "ground_state": {"method": "r²SCAN", "program": "dft", "energy_above_hull_meV_per_atom": 4, "magnetic_order": "ferromagnetic"}, "notes_on_the_results": {"notes": ["By Löwdin's projections, S1's p orbital along the axis of Vzz holds 1.35 electrons, and the two across it 1.63 each on average; S2's p orbital along the axis of Vzz holds 1.60 electrons, and the two across it 1.58 each on average. These counts move charge from anions to cations, so they compare only between sites with like neighbours, and to about 0.03 electron. In our tests such counts followed large changes of a gradient, but not always those of about 10%.", "At Cr, a coarser mesh of k-points may change the gradient by up to a quarter, or by 0.04 × 10²¹ V/m² where it is small."]}, "run_times": {"this_property": ["r²SCAN single point with electric field gradients (14 atoms, 9×9×9 k-mesh, spin-polarised): 29 s on 16 vCPUs (AMD EPYC).", "r²SCAN single point with electric field gradients (14 atoms, 7×7×7 k-mesh, spin-polarised): 51 s on 4 vCPUs (AMD EPYC).", "r²SCAN single point (14 atoms, 432 k-points, spin-polarised): 26 s on 16 vCPUs (AMD EPYC).", "Together these used 18 vCPU-minutes."]}}